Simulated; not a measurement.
{"molecule": "Zn(nPr)", "what": "The cross section and rate for the ionisation of propylzinc by electrons, with its polarisability, in the gas", "formula": "C3H7Zn", "ligands": {"nPr": "propyl"}, "about": "Each species is calculated as one molecule in vacuum, in its lowest form found. Molecules are chosen to fill series, and some have never been made.", "series": ["The ions of ZnX, in the gas"], "method": {"structure": "The lowest form found of the neutral, a doublet, from starts that the learned potential OrbMol-v2 proposed. It was relaxed in ωB97X-D3(BJ), in PySCF.", "cross_section": "The binary-encounter-Bethe (BEB) model of Kim and Rudd (Phys. Rev. A 50, 3954), a formula with no fitted constant, on the binding and kinetic energies of Hartree–Fock orbitals from PySCF 2.15.1. Those are in def2-TZVP. The level with the largest share (98%) of the orbital that ωB97X-D3(BJ)'s ion lacks is moved to ωB97M-V's vertical ionisation energy, as is any that lies above that, and the others keep Hartree–Fock's energies, which are often too deep. The rates depend strongly on those levels, so they're rougher than the peak. It's the total over all the ions that a collision gives, but leaves out excitation followed by autoionisation. Orbitals of like energies are listed together. Atoms beyond Ne have that basis uncontracted, and SBKJC core potentials, after Huo and Kim (Chem. Phys. Lett. 319, 576). Ionisation from those cores is left out.", "on_G₀W₀'s_levels": "The same sum, on ωB97X-D3(BJ)'s orbitals in that basis, with their binding energies from PySCF's G₀W₀ (density-fitted, by analytic continuation), and with no level moved. Each estimates a band of the photoelectron spectrum, without spin–orbit coupling, though beyond about 20 eV a real band often breaks up into satellites. Levels that DFT puts deeper than 40 eV only keep DFT's energies, and are marked so. A level's make-up is Löwdin's, in the free atoms' orbitals. Each spin has levels of its own, which only roughly stand for the ion's multiplets.", "dipole_and_polarisability": "ωB97M-V without its VV10 term, in PySCF, with all electrons in x2c-TZVPPall and diffuse functions. The polarisability is the electronic part alone, from the dipole in small static fields."}, "checks_against_measurements": ["On 13 measured peak cross sections of main-group molecules (etchants, CO2 and halides of Si, Ga, Ge and Sn), BEB on Hartree–Fock's levels is off by a mean of 1.54 Å² (20.6%), and it misses the limits that were set beforehand (20% in values, 50% in their differences, and 85% of those with the right sign). Its mean signed error is -9.8%, and its largest is 3.71 Å². Its differences between related molecules are 38% off, and 10 of the 11 that are clearly not zero have the right sign. On those 13, BEB on G₀W₀'s levels is off by 22.7%, and misses the limits too. On 7 more (alcohols, oxides of nitrogen and C2H2), which are too few to judge, the two are off by 12.5% and 20.6%, or 16.1% and 19.5% with a rough value for SiMe4.", "The rates, and the cross sections away from the peak, aren't checked.", "On 240 measured photoelectron bands up to 20 eV, of 50 small closed-shell molecules with no metal (matched in order), G₀W₀ is off by a mean of 0.24 eV (1.6%) and at most 1.0 eV, which passes the limit of 3% that was set beforehand. On 58 measured first bands of closed shells, many with heavy atoms, G₀W₀ is off by a mean of 0.15 eV (1.3%) and at most 0.5 eV, which passes the limit of 3% that was set beforehand. Radicals' aren't checked.", "On 16 measured polarisabilities (of hydrides, halides, three metallocenes and OsO4), ωB97M-V is off by a mean of 0.31 Å³ (3.6%), which passes the limit of 6% that was set beforehand, as do its trends. It had no case like this one, so this counts as unchecked."], "vertical_ionisation_energy_eV": {"ωB97M-V": 6.96, "PBE0-D3(BJ)": 6.97, "r²SCAN-D4": 7.09, "B2GP-PLYP-D3(BJ)": 6.93, "CCSD(T)": 6.97}, "Hartree–Fock_orbitals_[binding_eV,kinetic_eV,electrons]": [[7.2, 19.1, 1, "moved to the ionisation energy"], [9.3, 24.4, 1], [11.0, 29.2, 1], [12.8, 30.4, 2], [12.9, 34.3, 2], [13.6, 29.6, 2], [14.7, 29.1, 2], [16.2, 27.5, 2], [16.7, 25.0, 2], [20.7, 212.6, 2], [21.2, 300.0, 8], [21.5, 123.9, 1], [21.8, 106.9, 1], [24.7, 38.7, 2], [28.4, 35.0, 2], [105.7, 151.1, 6], [158.0, 79.2, 2], [305.0, 435.9, 6]], "BEB_cross_section_Å²": {"8 eV": 0.225, "10 eV": 0.71, "12 eV": 1.29, "15 eV": 2.49, "20 eV": 4.9, "30 eV": 8.31, "50 eV": 11.0, "70 eV": 11.5, "100 eV": 11.2, "200 eV": 9.0, "500 eV": 5.52, "1000 eV": 3.45}, "its_peak": {"eV": 72, "Å²": 11.5}, "BEB_rate_coefficient_for_Maxwellian_electrons_m³_per_s": {"kT = 2 eV": {"value": 8.2e-16, "with_the_methods'_highest_and_lowest_ionisation_energies": [7.6e-16, 8.4e-16]}, "kT = 3 eV": {"value": 4.3e-15, "with_the_methods'_highest_and_lowest_ionisation_energies": [4.1e-15, 4.3e-15]}, "kT = 5 eV": {"value": 2e-14, "with_the_methods'_highest_and_lowest_ionisation_energies": [2e-14, 2.1e-14]}, "kT = 10 eV": {"value": 8.9e-14, "with_the_methods'_highest_and_lowest_ionisation_energies": [8.8e-14, 8.9e-14]}}, "on_G₀W₀'s_levels": {"G₀W₀_levels_[binding_eV,kinetic_eV,electrons,make-up]": [[7.0, 25.2, 1, "50% Zn 4s, 30% C 2p"], [9.5, 26.5, 1, "47% C 2p, 40% Zn 4s"], [10.5, 30.6, 1, "45% C 2p, 38% Zn 4s"], [12.1, 36.2, 2, "72% C 2p, 24% H 1s"], [12.2, 32.1, 2, "57% C 2p, 40% H 1s"], [12.9, 33.2, 2, "60% C 2p, 35% H 1s"], [13.8, 35.2, 2, "66% C 2p, 29% H 1s"], [15.1, 51.1, 2, "62% C 2p, 25% H 1s"], [15.6, 58.1, 2, "58% C 2p, 26% H 1s"], [16.4, 286.5, 7, "94% Zn 3d"], [16.5, 255.5, 1, "84% Zn 3d"], [16.6, 301.6, 2, "99% Zn 3d"], [19.3, 37.8, 2, "35% H 1s, 33% C 2s"], [21.8, 37.1, 2, "50% C 2s, 31% H 1s"], [24.7, 35.6, 2, "64% C 2s, 26% H 1s"], [89.9, 150.5, 6, "100% Zn 3p", "DFT's"], [137.1, 78.8, 2, "100% Zn 3s", "DFT's"], [279.2, 435.5, 6, "99% C 1s", "DFT's"]], "BEB_cross_section_Å²": {"8 eV": 0.178, "10 eV": 0.571, "12 eV": 1.13, "15 eV": 2.54, "20 eV": 5.17, "30 eV": 8.9, "50 eV": 11.8, "70 eV": 12.5, "100 eV": 12.2, "200 eV": 9.95, "500 eV": 6.18, "1000 eV": 3.88}, "its_peak": {"eV": 74, "Å²": 12.5}, "BEB_rate_coefficient_for_Maxwellian_electrons_m³_per_s": {"kT = 2 eV": 7.4e-16, "kT = 3 eV": 4.1e-15, "kT = 5 eV": 2.1e-14, "kT = 10 eV": 9.4e-14}, "agreement": "Its first level, at 7.01 eV, is 1% above ωB97M-V's vertical ionisation energy. Its peak is 8% above that on Hartree–Fock's levels, and its rate at kT = 3 eV is 4% below theirs."}, "in_ωB97M-V": {"dipole_moment_D": 0.57, "mean_polarisability_Å³": 12.1}, "atoms_in_ωB97X-D3(BJ)_Å": "Zn 0.000 0.000 0.000; C 0.598 1.020 -3.173; C -0.720 0.299 -2.898; C -0.601 -0.762 -1.806; H 1.383 0.305 -3.439; H 0.503 1.737 -3.992; H 0.939 1.568 -2.287; H -1.069 -0.169 -3.829; H -1.486 1.034 -2.627; H -1.553 -1.268 -1.619; H 0.139 -1.524 -2.072", "run_times": ["ωB97X-D3(BJ) relaxations of a neutral species, with its vibrations, and its single points in four functionals and with spin–orbit coupling, and its ions at that structure, its Hartree–Fock orbitals and its dipole in small fields, in PySCF (11 atoms): 707 s on 4 vCPUs (Intel Xeon).", "ωB97X-D3(BJ) single points of a neutral and its cation, with the neutral's Hartree–Fock orbitals and G0W0 levels, in PySCF (11 atoms): 108 s on 4 vCPUs (AMD EPYC)."]}